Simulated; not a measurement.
{"material": "amorphous Zr₈₀Si₁₀Ta₁₀ oxide", "family": "amorphous high-κ oxides", "design": {"base": "Zr", "second": "Si", "second_percent": 10, "third": "Ta", "third_percent": 10, "fourth": null, "fourth_percent": 0, "nitrogen": 0}, "nominal_atomic_percent": {"O": 67.21, "Si": 3.28, "Ta": 3.28, "Zr": 26.23}, "method": "One cell of this glass, which learned potentials quenched from the melt and DFT then relaxed. One cell's values scatter about the glass's. Springs kept the hot anions from pairing. So fast a quench leaves more disorder than a real glass has, and the composition may really crystallise or unmix. VASP then calculated the cells in r²SCAN+rVV10 at one k-point, without spin. A cell counts as relaxed if no force is over 0.15 eV/Å. A learned potential proposes how the ions follow a strain or a field, and directions in which it slides are pinned. That can leave one cell's modulus a fifth too high. The moduli are Voigt's averages, an upper bound. Neighbours are counted within 1.32 times the cation's usual distance to its three nearest anions, and their means are over the cations. The mean bond length averages each kind of bond's median. The formation energy is from the elements' crystals and molecules, whose runs had their own cutoff and k-meshes, with no correction. The electrons' responses are plain r²SCAN's. The spectrum is of independent electrons on a finer mesh, with the empty bands raised by HSE06's shift. Tauc's line is fitted where α is 30,000 to 200,000 per cm, and no gap is given where it ends well below the cells' lowest transitions. The index is at 633 nm, from ε∞ in a finite field, with that spectrum's dispersion.", "check_against_measurements": {"summary": "Against measurements on dense films and bulk glasses of oxides and oxynitrides, this method's mean error, and its root-mean-square error in a change, were: density 1% low and 5% (45 cases); Young's modulus 18% low and 21% (29 cases); index 1% high and 3% (34 cases); dielectric constant κ 3% low and 37% (76 cases); Tauc gap 13% low and 23% (31 cases, and 1 with no value). Over amorphous materials of all sorts, they were 1% high and 2% for 50 bond lengths, and 1% high and 13% for 53 coordination numbers. No formation energy or thermal conductivity was compared.", "properties": {"density": {"bar": "met", "least_change_taken_as_resolved": "12%"}, "Young's modulus": {"bar": "missed, with an error in a change of 21% (23% among films), against a bar of 11% and 64% for predicting no change", "least_change_taken_as_resolved": "26%"}, "refractive index": {"bar": "missed, with an error in a change of 4.1% among films, against a bar of 3.5% and 19% for predicting no change", "least_change_taken_as_resolved": "7%"}, "dielectric constant κ": {"bar": "missed, with an error in a change of 37% (45% among films), against a bar of 15% and 90% for predicting no change", "least_change_taken_as_resolved": "57%"}, "Tauc gap": {"bar": "missed, with an error in a change of 23%, against a bar of 9% and 39% for predicting no change", "least_change_taken_as_resolved": "26%"}, "mean bond length": {"bar": "missed, with an error in a change of 2.7% among films, against a bar of 2% and 22% for predicting no change", "least_change_taken_as_resolved": "4%"}, "mean coordination number": {"bar": "missed, with an error in a change of 13% (15% among films), against a bar of 10% and 69% for predicting no change", "least_change_taken_as_resolved": "17%"}}}, "known_limit": "In the comparison with measurements, five of nine films with much La or Zr had a calculated κ of 1.6 to 1.8 times the measured one, though two of LaLuO₃ had a third too little. So a rise in κ that comes from adding either may not be real.", "atoms_in_the_cell": {"O": 68, "Si": 3, "Ta": 4, "Zr": 26}, "density_g_per_cm3": 5.758, "youngs_modulus_gpa": 145.23, "mean_coordination": 6.333, "mean_bond_length_angstrom": 2.099, "formation_energy_ev_per_atom": -3.53, "static_dielectric_constant": 21.747, "refractive_index": 2.168, "tauc_gap_ev": 5.016, "bulk_modulus_gpa": 130.595, "shear_modulus_gpa": 55.235, "electronic_dielectric_constant": 4.535, "hse06_gap_between_levels_at_gamma_ev": 4.895, "failures": [], "structure_from_the_learned_potential": {"cubic_cell_side_angstrom": 10.728, "positions_angstrom": {"O": [[3.553, 8.687, 1.44], [0.331, 4.265, 4.856], [10.16, 6.543, 9.678], [8.045, 8.004, 10.337], [4.02, 6.83, 10.036], [7.565, 2.706, 1.065], [7.742, 9.54, 5.48], [6.48, 9.05, 3.016], [10.305, 8.825, 6.512], [10.397, 1.131, 10.571], [9.99, 9.878, 3.983], [7.691, 2.395, 5.792], [9.321, 6.942, 4.195], [10.157, 2.052, 4.998], [5.155, 1.247, 8.708], [6.372, 3.363, 9.435], [3.106, 10.663, 6.517], [0.422, 3.396, 1.018], [1.382, 4.906, 9.772], [8.681, 0.556, 7.029], [9.383, 9.74, 1.27], [5.346, 2.942, 2.791], [1.344, 6.365, 3.933], [1.661, 6.367, 1.041], [1.96, 8.252, 5.846], [2.403, 5.768, 6.661], [9.721, 1.371, 2.476], [9.624, 9.731, 8.827], [5.985, 7.871, 0.989], [6.939, 0.958, 3.895], [2.817, 10.573, 9.152], [3.494, 8.414, 7.957], [4.44, 10.557, 3.082], [9.748, 7.184, 1.391], [8.218, 1.443, 9.374], [5.492, 3.275, 6.88], [1.545, 1.031, 3.661], [6.575, 5.943, 9.028], [3.856, 5.687, 2.067], [8.567, 4.683, 10.439], [4.995, 6.118, 7.008], [2.282, 3.219, 6.345], [9.733, 4.76, 2.538], [1.822, 1.183, 1.209], [4.964, 8.793, 5.944], [3.775, 6.866, 4.415], [2.224, 3.454, 3.225], [4.416, 0.769, 0.843], [8.079, 4.572, 4.532], [7.929, 4.088, 7.592], [10.289, 5.326, 7.236], [4.69, 4.459, 4.596], [5.84, 0.648, 6.353], [7.386, 6.205, 2.66], [4.856, 9.424, 10.044], [10.448, 2.923, 7.689], [8.239, 7.332, 7.414], [3.771, 4.181, 8.923], [6.947, 10.386, 0.863], [6.656, 9.303, 8.171], [1.187, 8.271, 9.049], [3.457, 3.162, 0.678], [1.423, 8.878, 3.237], [0.729, 0.516, 7.022], [5.997, 4.795, 0.762], [1.133, 9.292, 0.609], [3.946, 1.723, 4.657], [1.619, 2.274, 9.463]], "Si": [[7.148, 3.9, 0.068], [0.936, 2.103, 0.203], [8.701, 5.636, 3.487]], "Ta": [[8.438, 9.163, 7.235], [5.403, 4.651, 8.139], [5.221, 9.751, 1.464], [3.708, 7.334, 6.266]], "Zr": [[5.786, 10.087, 4.615], [2.067, 1.37, 5.605], [5.56, 5.005, 2.727], [3.641, 1.677, 9.944], [10.509, 5.428, 0.616], [1.511, 9.415, 7.426], [0.192, 3.017, 3.235], [9.343, 3.777, 6.015], [0.452, 10.409, 2.281], [0.155, 8.072, 4.678], [7.006, 1.948, 7.772], [4.709, 10.195, 7.772], [1.288, 4.371, 7.85], [6.132, 7.825, 9.704], [8.439, 0.986, 0.734], [3.537, 1.842, 2.529], [2.874, 8.661, 10.174], [7.914, 8.165, 1.689], [2.588, 7.292, 2.656], [5.739, 2.612, 4.867], [2.501, 4.815, 4.782], [10.248, 8.481, 10.362], [8.718, 0.633, 4.787], [3.173, 5.154, 0.092], [8.687, 5.737, 8.532], [10.117, 1.123, 8.466]]}}, "structure_relaxed_by_dft": {"cubic_cell_side_angstrom": 10.716, "positions_angstrom": {"O": [[3.55, 8.677, 1.431], [0.261, 4.296, 4.85], [10.173, 6.533, 9.687], [8.055, 7.984, 10.325], [4.022, 6.831, 10.013], [7.575, 2.692, 1.097], [7.727, 9.57, 5.469], [6.442, 9.064, 3.01], [10.288, 8.833, 6.484], [10.388, 1.158, 10.577], [9.942, 9.802, 3.938], [7.701, 2.37, 5.798], [9.3, 6.842, 4.294], [10.145, 2.062, 5.005], [5.157, 1.237, 8.693], [6.392, 3.332, 9.444], [3.12, 10.617, 6.478], [0.443, 3.401, 1.052], [1.404, 4.888, 9.742], [8.697, 0.559, 7.028], [9.387, 9.745, 1.24], [5.335, 2.969, 2.779], [1.339, 6.341, 3.913], [1.666, 6.368, 1.017], [1.957, 8.218, 5.84], [2.399, 5.757, 6.657], [9.676, 1.348, 2.528], [9.627, 9.736, 8.816], [5.971, 7.864, 0.983], [6.918, 0.972, 3.868], [2.825, 10.571, 9.13], [3.481, 8.395, 7.943], [4.401, 10.557, 3.064], [9.746, 7.193, 1.421], [8.213, 1.42, 9.375], [5.486, 3.243, 6.853], [1.529, 0.986, 3.668], [6.583, 5.935, 9.063], [3.844, 5.668, 2.049], [8.577, 4.659, 10.428], [4.985, 6.104, 7.024], [2.247, 3.221, 6.326], [9.682, 4.743, 2.534], [1.838, 1.176, 1.208], [4.981, 8.767, 5.939], [3.763, 6.847, 4.398], [2.212, 3.403, 3.285], [4.452, 0.789, 0.815], [7.943, 4.511, 4.469], [7.822, 4.164, 7.555], [10.249, 5.341, 7.228], [4.661, 4.466, 4.599], [5.848, 0.63, 6.357], [7.381, 6.255, 2.653], [4.846, 9.413, 10.028], [10.37, 2.944, 7.674], [8.212, 7.355, 7.432], [3.851, 4.121, 8.947], [6.952, 10.335, 0.84], [6.661, 9.322, 8.177], [1.181, 8.271, 9.025], [3.43, 3.155, 0.691], [1.419, 8.848, 3.24], [0.756, 0.542, 7.018], [6.009, 4.785, 0.785], [1.144, 9.281, 0.612], [3.993, 1.714, 4.659], [1.608, 2.277, 9.445]], "Si": [[7.159, 3.879, 0.089], [0.952, 2.114, 0.217], [8.647, 5.61, 3.491]], "Ta": [[8.432, 9.193, 7.222], [5.472, 4.625, 8.116], [5.203, 9.747, 1.447], [3.72, 7.329, 6.258]], "Zr": [[5.749, 10.115, 4.613], [2.102, 1.366, 5.579], [5.562, 5.041, 2.741], [3.644, 1.707, 9.912], [10.502, 5.432, 0.641], [1.509, 9.409, 7.403], [0.172, 3.019, 3.247], [9.292, 3.79, 6.0], [0.472, 10.377, 2.285], [0.143, 8.023, 4.672], [6.995, 1.903, 7.763], [4.706, 10.175, 7.769], [1.26, 4.388, 7.821], [6.129, 7.816, 9.692], [8.425, 0.967, 0.725], [3.569, 1.842, 2.517], [2.865, 8.646, 10.152], [7.9, 8.192, 1.678], [2.586, 7.277, 2.638], [5.775, 2.648, 4.851], [2.514, 4.81, 4.778], [10.239, 8.476, 10.346], [8.731, 0.632, 4.7], [3.194, 5.142, 0.069], [8.677, 5.767, 8.54], [10.127, 1.141, 8.465]]}}, "run_times": ["melt and quench on the learned potential PET-MAD-S 1.6 (with VASP's single points, to correct its pressure), 6 runs (100 to 101 atoms): 7,303 to 11,022 s each on 4 vCPUs (AMD EPYC).", "r²SCAN+rVV10 relaxation in VASP, 6 runs (100 to 101 atoms): 326 to 713 s each on 16 vCPUs (AMD EPYC, Intel Xeon).", "r²SCAN response to a field in VASP, 4 runs (100 to 101 atoms): 1,752 to 2,293 s each on 16 vCPUs (AMD EPYC, Intel Xeon).", "r²SCAN+rVV10 force constants in VASP, 4 runs (100 to 101 atoms): 612 to 753 s each on 16 vCPUs (AMD EPYC, Intel Xeon).", "r²SCAN+rVV10 elastic constants in VASP, 6 runs (100 to 101 atoms): 937 to 1,343 s each on 16 vCPUs (AMD EPYC).", "HSE06 levels in VASP, 4 runs (100 to 101 atoms): 214 to 293 s each on 16 vCPUs (AMD EPYC, Intel Xeon).", "r²SCAN optical spectrum in VASP, 4 runs (100 to 101 atoms): 733 to 1,286 s each on 16 vCPUs (AMD EPYC, Intel Xeon)."]}